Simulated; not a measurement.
{"formula": "C7H7N2NdO8", "space_group": "P-1", "property": "band gap", "method": {"name": "HSE06, without phonons or spin–orbit coupling", "program": "our DFT code"}, "notes": ["Real 4f levels can lie within the gap, and absorb light below it.", "Coordinates of k are in the reciprocal axes of the conventional cell.", "The remaining notes are on the crystal's structure and ground state.", "Nd is calculated as trivalent, with its 4f electrons held in the core, so their moment and levels are left out. Its PAW file is pslibrary's, regenerated with an added f projector that was set by agreement with VASP."], "structure": {"cell": {"a": 7.787, "b": 8.568, "c": 8.639, "alpha": 115.43, "beta": 100.33, "gamma": 97.49}, "sites": [["Nd", "2i", 0.1609, 0.4182, 0.1766], ["C", "2i", 0.0726, 0.9951, 0.072], ["C", "2i", 0.1081, 0.3452, 0.7515], ["C", "2i", 0.227, 0.2211, 0.7469], ["C", "2i", 0.2429, 0.0895, 0.5889], ["C", "2i", 0.4198, 0.131, 0.9038], ["C", "2i", 0.4349, -0.0022, 0.7453], ["C", "2i", 0.4405, 0.5239, 0.5655], ["O", "2i", 0.0058, 0.3243, 0.6123], ["O", "2i", 0.0571, 0.849, 0.0761], ["O", "2i", 0.0785, 0.7026, 0.715], ["O", "2i", 0.1127, 0.4672, 0.9039], ["O", "2i", 0.1931, 0.1325, 0.1733], ["O", "2i", 0.2816, 0.5239, 0.5023], ["O", "2i", 0.3009, 0.7238, 0.2508], ["O", "2i", 0.4903, 0.4407, 0.2779], ["N", "2i", 0.3125, 0.2393, 0.9045], ["N", "2i", 0.3446, 0.976, 0.5888], ["H", "2i", 0.023, 0.7165, 0.6124], ["H", "2i", 0.1602, 0.6283, 0.6651], ["H", "2i", 0.172, 0.0748, 0.4613], ["H", "2i", 0.2287, 0.7717, 0.1848], ["H", "2i", 0.3251, 0.8123, 0.3784], ["H", "2i", 0.495, 0.152, 0.0321], ["H", "2i", 0.4767, 0.0901, 0.2545]], "relaxed_in": "r²SCAN+rVV10", "starting_structure": "a measured one from the Crystallography Open Database"}, "values": {"band_gap_eV": 4.42, "gap_type": "indirect", "valence_top_at": "zone-boundary point k = (0.5, 0, −0.5)", "conduction_bottom_at": "zone-boundary point k = (0, 0.5, −0.5)", "least_direct_gap_eV": 4.46, "least_direct_gap_at": "zone-boundary point k = (0, 0.5, −0.5)"}, "ground_state": {"method": "r²SCAN+rVV10", "program": "our DFT code", "energy_above_hull_meV_per_atom": 147, "band_gap_eV": 3.14, "magnetic_order_without_4f_moments": "none"}, "notes_on_the_results": {"on_the_method": {"known_error": "In our tests on crystals other than halides to which it gave 4 to 6 eV, HSE06 missed 14 measured band gaps by 0.4 eV on average, nearly always too narrow, and 28 edges of absorption by as much, either way."}}, "run_times": {"this_property": ["Our DFT code, HSE06 single point with band energies (50 atoms, 18 k-points, bands at 6 k-points): 7.1 min on 16 vCPUs (AMD EPYC)."]}}